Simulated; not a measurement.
{"formula": "Pb5O4(SO4)", "space_group": "P2_1/c", "property": "point defect", "of": {"defect": "Tl on Pb's site", "site": ["Pb", "4e", 0.3772, 0.0618, 0.6156]}, "method": {"name": "HSE06 supercell at one k-point, with the atoms held where r²SCAN left them after a search in PBEsol, and corrected for its size", "program": "VASP 6.6.1, with our DFT code for the band gap and the permittivities, and pydefect 0.10.1 for the correction", "known_error": "Only two deep acceptors' levels were checked, which were 0.06 and 0.13 eV deeper than measured; it binds localised holes less deeply than our study in r²SCAN, by up to 2 eV in the widest gaps."}, "notes": ["Charges from +1 to −1 were calculated, in a supercell of 112 atoms whose images lie 13.6 Å apart. There, at one mean-value k-point, away from Γ, VASP relaxed eleven defect structures with PBEsol, and then, with r²SCAN, the best at each charge that the defect held. A relaxation stops, often at its first step in the second functional, once it is predicted to gain under 4 meV more in the first or 8 meV in the second, and that gain is counted. One that runs out of steps may have up to 50 meV left. The size correction (after Kumagai and Oba) uses a static permittivity of 14 to 22 by axis. Of three sites it is on the one that is lowest at a charge of −1, by 0.04 and 0.13 eV in PBEsol. Its other charges were started only there, and on another site its levels may differ. Of the five sites that Pb has, only three were calculated.", "Spin–orbit coupling is left out, and could move a level in the 6p shell of Tl by half an eV or more, though hardly one in its 6s shell.", "Only the nearest neighbours are listed, so longer bonds may be left out.", "In such a compound of Pb, HSE06's gap may be too wide as well as too narrow, and the levels' depths err with it.", "The remaining notes are on the crystal's structure and ground state.", "The gap in r²SCAN is typically 20 to 30% too narrow, by our tests.", "With spin–orbit coupling a gap in r²SCAN is usually too narrow, so it needn't be nearer the real one than the gap without."], "caution": "Some of these results are doubtful; see the notes after them.", "structure": {"cell": {"a": 7.324, "b": 11.988, "c": 11.62, "beta": 91.23}, "sites": [["Pb", "4e", 0.1039, 0.2382, 0.3824], ["Pb", "4e", 0.1226, 0.5901, 0.8925], ["Pb", "4e", 0.1363, 0.5856, 0.3804], ["Pb", "4e", 0.3764, 0.7484, 0.6184], ["Pb", "4e", 0.3772, 0.0618, 0.6156], ["S", "4e", 0.3579, 0.0988, 0.1527], ["O", "4e", 0.1331, 0.7325, 0.4929], ["O", "4e", 0.1319, 0.0841, 0.4902], ["O", "4e", 0.1422, 0.668, 0.2107], ["O", "4e", 0.2025, 0.1757, 0.1259], ["O", "4e", 0.3244, -0.0104, 0.0993], ["O", "4e", 0.3741, 0.0863, 0.2808], ["O", "4e", 0.3904, 0.5946, 0.005], ["O", "4e", 0.4709, 0.6514, 0.3887]], "relaxed_in": "r²SCAN", "starting_structure": "a measured one from the Crystallography Open Database"}, "values": {"host_band_gap_eV": 3.45, "stable_charges": [1, -1], "transition_levels": [{"charges": "+1/-1", "above_valence_band_eV": 0.88, "below_conduction_band_eV": 2.57}]}, "ground_state": {"method": "r²SCAN", "program": "our DFT code", "energy_above_hull_meV_per_atom": 0, "magnetic_order": "none"}, "notes_on_the_results": {"notes": ["VASP then ran HSE06 on four of the defect's structures and on the perfect cell, with the atoms held. Those are the states that were stable in r²SCAN or might become so, and the hybrid hasn't tested any other charge. The valence-band top is the perfect cell's highest level, moved by r²SCAN's step from its k-point to the true top, and the gap of 3.4 eV is HSE06's by our DFT code. These values leave out spin–orbit coupling, which narrows the ground state's gap by 0.13 eV.", "As the Fermi level rises through the gap, the defect's charge goes from +1 to −1. (+1/−1) lies 0.88 eV above the valence-band top and 2.57 eV below the conduction-band bottom. It takes more than one electron at once (negative U), and there the charge 0 lies 0.14 eV higher.", "Counting from the valence-band top, the study from r²SCAN's energies, in the same gap, has (+1/0) unsettled at 0.69 eV; (0/−1) at 1.05 eV. That study's energy at a charge of 0 isn't plain r²SCAN's, whose self-interaction tends to spread a carrier. The trapped hole's energy is taken from its orbital, as calculated in the same structure without that carrier.", "At a charge of −1, it has 4 O at 2.49 to 2.98 Å, where Pb had 4 O at 2.26 to 2.80 Å. At a charge of +1, it has 5 O at 2.20 to 2.42 Å, where Pb had 3 O at 2.26 to 2.30 Å, and lies 0.6 Å off the site, and one O atom has moved 0.8 Å towards the defect's site.", "With self-interaction taken out, the study in r²SCAN traps a hole 1.05 eV from the valence-band top, at a charge of 0. Methods can differ by half an eV or more on such a carrier, even on one structure.", "The remaining notes are on the crystal's structure and ground state.", "The ground state's band edges weren't searched for again with spin–orbit coupling, so its gap with that may be too wide."]}, "run_times": {"this_property": ["Our DFT code, r²SCAN single point, 2 runs (56 atoms): 18 s (8 k-points) and 55 s (40 k-points) on 16 vCPUs (Intel Xeon).", "Our DFT code, HSE06 single point with band energies (56 atoms, 6 k-points, bands at 1 k-point): 5.1 min on 32 vCPUs (Intel Xeon).", "Our DFT code, r²SCAN single point with band energies (56 atoms, 24 k-points, bands at 4 k-points): 36 s on 16 vCPUs (Intel Xeon).", "Our DFT code, r²SCAN DFPT Γ-point phonons, permittivity and Born charges with their ground state (56 atoms, 16 k-points, further k-points of its own for the field's response): 11 min on 16 vCPUs (Intel Xeon).", "pydefect, finite-size charge corrections, 19 runs: 2 to 5 s each on 4 vCPUs, summing to 56 s.", "Its runs, timed or not, include those on the perfect crystal, and the semilocal search for the defect's structures."]}}